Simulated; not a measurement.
{"formula": "BaSi2B2O8", "space_group": "Pnma", "property": "lattice thermal conductivity", "of": {"temperature_K": 600}, "method": {"name": "the phonons' Boltzmann equation with three-phonon, four-phonon and isotope scattering, and wave-like tunnelling between branches, on forces from r²SCAN", "program": "The DFT code, phono3py 4.13 and FourPhonon 1.3, with our own scripts for the force constants", "known_error": "In our test of r²SCAN near 300 K on 44 crystals that are bonded in three dimensions, it lay typically 13% above single crystals' measured values and 50% above polycrystals', and one in ten was off by a factor of 2."}, "notes": ["The conductivity is a mean over directions, for the perfect lattice as it is at 0 K, whether or not that survives to this temperature.", "The force constants were fitted to the forces in 36 randomly displaced supercells, with Born charges found by perturbation theory with r²SCAN.", "The strongest bonds set the cubic forces' share, which says little of a loosely held atom.", "The carriers' medians are weighted by the heat that each mode carries, and that of the free path needn't be the product of the other two. These medians follow whichever modes still carry the heat, so more scattering can raise them.", "Branches are counted from the lowest at each wavevector.", "The phonons' mesh has 75 wavevectors, and a listed mode's share of the heat is that of all its equivalent wavevectors together. The modes nearest Γ also stand for the longer waves that the mesh misses, so their shares, and those of the lowest frequencies, depend on the mesh.", "Tunnelling between branches is in the conductivity, and is left out of the shares of the heat and of the medians.", "The grains' walls are taken to scatter every phonon. The values by axis within one grain have the bulk crystal's tunnelling.", "Wavevectors q are in the reciprocal axes of the conventional cell.", "The remaining notes are on the crystal's structure and ground state.", "The gap in r²SCAN is typically 20 to 30% too narrow, by our tests."], "values": {"conductivity_W_per_m_K": 2.8, "conductivity_by_axis_W_per_m_K": {"a": 2.2, "b": 3.6, "c": 2.5}, "isotopically_pure_conductivity_W_per_m_K": 2.8, "conductivity_in_100_nm_grains_W_per_m_K": 2.4, "conductivity_by_axis_within_one_100_nm_grain_W_per_m_K": {"a": 1.9, "b": 3.0, "c": 2.2}, "frequency_below_which_heat_is_carried_in_100_nm_grains_cm-1": {"50%": 73, "90%": 489}, "percent_of_heat_by_the_lowest_three_branches_in_100_nm_grains": 52, "lattice_thermal_diffusivity_mm2_per_s": 0.94, "isochoric_heat_capacity_MJ_per_m3_K": 2.95, "heat_carriers": {"median_free_path_nm": 18, "median_speed_km_per_s": 3.0, "median_lifetime_ps": 5.3, "percent_of_heat_capacity_that_carries_half_the_heat": 0.56}, "frequency_below_which_heat_is_carried_cm-1": {"50%": 59, "90%": 463}, "percent_of_heat_by_frequency_cm-1": {"0 to 100": 65, "100 to 200": 8, "200 to 300": 8, "300 to 400": 6, "400 to 500": 5, "500 to 600": 2, "600 to 700": 1, "over 700": 5}, "percent_of_heat_by_branch": {"1": 24, "2": 27, "3": 11, "4": 1, "5": 0, "6": 0, "7 to 156": 37}, "modes_that_carry_the_most_heat": [{"branch": 2, "at": "q = (1/5, 0, 0)", "equivalent_wavevectors": 2, "frequency_cm-1": 33, "speed_km_per_s": 3.9, "lifetime_ps": 29, "percent_of_heat": 6.1}, {"branch": 2, "at": "q = (0, 1/5, 0)", "equivalent_wavevectors": 2, "frequency_cm-1": 35, "speed_km_per_s": 4.1, "lifetime_ps": 22, "percent_of_heat": 5.1}, {"branch": 3, "at": "q = (0, 1/5, 0)", "equivalent_wavevectors": 2, "frequency_cm-1": 59, "speed_km_per_s": 6.6, "lifetime_ps": 8.1, "percent_of_heat": 4.9}, {"branch": 1, "at": "q = (0, 1/5, 0)", "equivalent_wavevectors": 2, "frequency_cm-1": 32, "speed_km_per_s": 3.5, "lifetime_ps": 28, "percent_of_heat": 4.8}, {"branch": 2, "at": "q = (1/5, 0, 1/3)", "equivalent_wavevectors": 4, "frequency_cm-1": 59, "speed_km_per_s": 3.5, "lifetime_ps": 7.5, "percent_of_heat": 3.2}, {"branch": 2, "at": "q = (0, 0, 1/3)", "equivalent_wavevectors": 2, "frequency_cm-1": 51, "speed_km_per_s": 3.8, "lifetime_ps": 8.9, "percent_of_heat": 3.1}, {"branch": 2, "at": "q = (1/5, 1/5, 0)", "equivalent_wavevectors": 4, "frequency_cm-1": 45, "speed_km_per_s": 3.5, "lifetime_ps": 9.8, "percent_of_heat": 3.0}, {"branch": 1, "at": "q = (1/5, 1/5, 1/3)", "equivalent_wavevectors": 8, "frequency_cm-1": 58, "speed_km_per_s": 2.7, "lifetime_ps": 6.4, "percent_of_heat": 2.8}], "heat_capacity_weighted_anharmonic_linewidth_percent_of_frequency": 2.6, "cubic_forces_at_classical_thermal_displacements_percent_of_harmonic": 17, "four_phonon_percent_of_heat_carrying_phonons_scattering": 11, "tunnelling_percent_of_conductivity": 30}, "structure": {"cell": {"a": 8.162, "b": 8.205, "c": 9.065}, "sites": [["Ba", "4c", 0.1118, 0.25, 0.0825], ["Si", "8d", 0.0739, 0.0668, 0.6891], ["B", "8d", 0.2278, 0.0868, 0.4106], ["O", "4c", 0.2887, 0.25, 0.3782], ["O", "4c", 0.4973, 0.25, 0.8113], ["O", "8d", 0.0692, 0.0649, 0.3387], ["O", "8d", 0.1475, 0.0305, 0.8524], ["O", "8d", 0.2199, 0.0487, 0.5692]], "relaxed_in": "r²SCAN", "starting_structure": "a measured one from the Crystallography Open Database"}, "ground_state": {"method": "r²SCAN", "program": "dft", "energy_above_hull_meV_per_atom": 0, "magnetic_order": "none"}, "notes_on_the_results": {"notes": ["The conductivity would be 10% higher without four-phonon scattering, and unchanged in the relaxation-time approximation.", "Our own correction for the longest sound waves, which phono3py's mesh samples poorly, gives 12% of the conductivity.", "Tunnelling isn't calculated again for the mean values without four-phonon scattering, with one isotope of each element and in grains, but is held at 0.84 W/(m K).", "By the fitted force constants, the lowest optical mode at Γ is 75 cm⁻¹, moving the atoms mostly along a, with 88% of its kinetic energy on Ba; and the lowest mode of the waves that double the cell, at q = (0, 0, 1/2), is 62 cm⁻¹, moving the atoms mostly along a, with 67% of its kinetic energy on Ba and 22% on O.", "A separate calculation of its harmonic spectrum, by frozen waves, found no imaginary mode at its own wavevectors."]}, "run_times": {"this_property": ["Drawing of randomly displaced supercells: 4 s on 4 vCPUs (Intel Xeon).", "r²SCAN single point, 40 runs: from 12 s (156 atoms, 2 k-points) to 67 s (260 atoms, 4 k-points) on 16 vCPUs (AMD EPYC), summing to 17 min.", "r²SCAN DFPT permittivity and Born charges with their ground state (52 atoms, 3×3×3 k-mesh, further k-points of its own for the field's response): 36 s on 16 vCPUs (AMD EPYC).", "phono3py and FourPhonon, phonon Boltzmann transport with three-phonon scattering and randomly sampled four-phonon processes, after a fit of force constants to given forces (52 atoms, 75 three-phonon q-points): 10 min on 16 vCPUs (AMD EPYC).", "Together these used 7.5 vCPU-hours."]}}